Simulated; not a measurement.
{"formula": "InSbI4", "space_group": "C2/m", "property": "relaxed structure and formation energy", "method": {"name": "r²SCAN+rVV10", "program": "our DFT code", "known_error": "On layered crystals in our tests, it missed measured formation enthalpies by 0.08 eV per atom and volumes by 1.9% on average. Its competing phases and elements may have used any of our builds. Put on one zero, their energies agreed within 0.13 meV per atom in nine of ten, but about one magnetic run in fifty ended in another state."}, "notes": ["A learned potential took the relaxation's first steps, and DFT finished it. No distortion of lower symmetry was looked for, except any that an order of spins or orbitals brings, so the crystal may be unstable against one.", "The values with spin–orbit coupling rest on a further run, with no atom moved. All the others leave it out. In our tests on six compounds, our DFT code and VASP differed by 0.01 eV per atom on average in the coupling's effect on the formation energy.", "The hull is built from a list of measured and predicted phases of these elements, in the same method. Most of those were relaxed by a learned potential and then loosely by DFT, which in a few left the potential's cell as it was.", "A label such as I1 counts that element's sites, in the structure's order.", "The formation energy is relative to fcc In, rhombohedral Sb and solid I₂.", "Our list of phases has no other structure of this formula, so none was compared.", "With spin–orbit coupling a gap in r²SCAN+rVV10 is usually too narrow, so it needn't be nearer the real one than the gap without."], "caution": "Some of these results are doubtful; see the notes after them.", "values": {"formation_energy_eV_per_atom": -0.361, "energy_above_hull_meV_per_atom": 130, "cohesive_energy_eV_per_atom": 2.24, "band_gap_eV": 0.89, "gap_is_direct": false, "least_direct_gap_eV": 1.13, "density_g_per_cm3": 4.94, "volume_Å3_per_atom": 41.67, "magnetic_order": "none", "formation_energy_with_spin_orbit_eV_per_atom": -0.345, "band_gap_with_spin_orbit_eV": 0.7, "least_direct_gap_with_spin_orbit_eV": 0.98, "dimensions_of_bonding": 2, "is_polar": false, "nearest_neighbours_Å": {"Sb–I": 3.01, "In–I": 3.44}, "neighbours": {"In": "6 I (4 at 3.44 and 2 at 3.47 Å) [InI₆ octahedron, angles 79 to 101°]", "Sb": "6 I (2 at 3.01 and 4 at 3.06 Å) [SbI₆ octahedron]", "I1": "2 Sb at 3.06 Å (91° apart) and 1 In at 3.47 Å", "I2": "1 Sb at 3.01 Å and 2 In at 3.44 Å"}, "lowest_mixture_of_other_formulas": [{"formula": "InI3", "space_group": "C2/m", "share_of_atoms": 0.667, "formation_energy_eV_per_atom": -0.614, "structure_is_by_analogy": true}, {"formula": "SbI3", "space_group": "R-3", "share_of_atoms": 0.222, "formation_energy_eV_per_atom": -0.367, "structure_is_from": "the Materials Project"}, {"formula": "Sb", "share_of_atoms": 0.111}], "energy_above_that_mixture_meV_per_atom": 130}, "structure": {"cell": {"a": 13.876, "b": 4.371, "c": 8.478, "beta": 103.48}, "sites": [["In", "2a", 0, 0, 0], ["Sb", "2d", 0, 0.5, 0.5], ["I", "4i", 0.1297, 0, 0.403], ["I", "4i", 0.3607, 0, 0.169]], "relaxed_in": "r²SCAN+rVV10", "before_relaxation": {"source": "a calculated one from the Alexandria database", "space_group": "C2/m", "cell": {"a": 14.878, "b": 4.487, "c": 8.675, "beta": 101.63}, "sites": [["In", "2a", 0, 0, 0], ["Sb", "2d", 0, 0.5, 0.5], ["I", "4i", 0.1217, 0, 0.404], ["I", "4i", 0.3749, 0, 0.1787]]}}, "notes_on_the_results": {"notes": ["Through its 6 I, In shares edges with 2 In and 4 Sb. Through its 6 I, Sb shares edges with 4 In and 2 Sb.", "The strongest bonds, judged by their lengths, form layers, and the shortest contact between those is I–I at 4.01 Å.", "No moments survive from a start with parallel spins.", "The band gap is indirect, from the zone-boundary point k = (0, 0, 0.5) to the zone-boundary point k = (1, 0, 0). The least direct gap lies at a point near k = (0.25, 0, −0.4). Here k is in the reciprocal axes of the conventional cell.", "At its size, the gap in r²SCAN+rVV10 is typically 20 to 40% too narrow, by our tests, and can be under half the real one."]}, "run_times": {"relaxation_and_ground_state": ["The learned potential PET-MAD, first guess at the structure, which DFT may not use (6 atoms): 17 s on 4 vCPUs (AMD EPYC).", "Our DFT code, r²SCAN+rVV10 single point, 2 runs (6 atoms): 3 s (60 k-points) and 5 s (36 k-points, spin-polarised) on 4 vCPUs (AMD EPYC).", "Our DFT code, r²SCAN+rVV10 relaxation, 2 runs (6 atoms): 15 s (200 k-points, 4 steps) and 20 s (80 k-points, 6 steps) on 16 vCPUs (Intel Xeon).", "Our DFT code, r²SCAN+rVV10 single point with band energies (6 atoms, 108 k-points, bands at 158 k-points): 7 s on 16 vCPUs (AMD EPYC).", "Our DFT code, r²SCAN+rVV10 single point with band energies (6 atoms, 108 k-points, bands at 40 k-points): 6 s on 4 vCPUs (AMD EPYC).", "Our DFT code, r²SCAN+rVV10+SOC single point with band energies, 2 runs (6 atoms, 60 k-points): 6 s (with a search for the band edges over many further k-points) and 7 s (bands at 12 k-points) on 16 vCPUs.", "Together these used 17 vCPU-minutes."]}}